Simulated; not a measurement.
{"series": "On β-Si₃N₄(0001) with 6.0 F and 6.0 NH per nm², a reagent hands one Cl to one Si atom, and leaves with one of the surface's halogen atoms", "what_changes": "the reagent", "about": "These values are gathered from the members' own records, and the series may have further members that aren't given here. A pair of members is compared in the methods that have both. The methods disagree on it if two put it in opposite orders, each by more than any stated margin, and it's otherwise too close to tell if one is within that margin. Signs are counted likewise. A percentage is null where the mean size is within the margin. Agreement between methods doesn't show that they're right.", "quantities": [{"quantity": "the barrier from the lowest earlier minimum on the surface to the saddle, in eV", "methods_and_checks": ["A model of a step in thermal atomic layer etching. Materials and reagents are varied systematically, so this pair needn't be a known or workable etch. A star marks what is bound to the surface. Each gas is the one written molecule, though some would condense or form dimers, as those of Al and Ga do strongly. Plane-wave PAW DFT on slabs in the DFT code, with no zero-point terms. A learned potential proposed the structures, r²SCAN+rVV10 converged them, and any other method is a single point on those. This sort missed our check against the temperatures at which chlorosilanes begin to exchange Cl for F on fluoride powders, which tests only an order. Over 14 cases, the path's highest point over the free reagent in r²SCAN+rVV10 put 16 of 22 like pairs (73%) in the measured order, where the mark was 75% and chance gives 50%. No other reagent or sort of surface was tested. Si(CH₃)₄, which doesn't react, lay above SiCl₄ on 5 of the 5 fluorides that have both values, where the mark was 5 of 6. No single step's measured barrier was found. RPBE has no dispersion term, so can put a state that dispersion binds, as it does a large adsorbed molecule, far too high. The methods' agreement is therefore also counted without it. A value “on a cluster” is a hybrid's on the slab, corrected to the named method on a cluster that is cut from it, and so isn't independent of that hybrid's. A search with twice the effort and another seed led DFT to a highest saddle or a product over 0.1 eV lower in 8 of 28 repeated cases (by up to 1.19 eV), and to another sort of outcome in 3. On bare oxides alone, it found a lower one in 4 of 7. "], "members": [{"member": "AlCl(CH₃)₂", "note": "F* + AlCl(CH₃)₂ → Cl* + AlF(CH₃)₂. Al goes to a terminal F of the same Si atom. The Al–F bond is already made at the path's start, and its forming may have a barrier. Its own record lists a doubt.", "r²SCAN+rVV10": 1.55, "CCSD(T) on a cluster": 1.67, "HSE06-D3(BJ)": 1.59, "rev-vdW-DF2": 1.42, "RPBE": 1.59, "ωB97M-V": 1.57}, {"member": "AlCl₂(CH₃)", "note": "F* + AlCl₂(CH₃) → Cl* + AlFCl(CH₃). Al goes to a terminal F of the same Si atom. The Al–F bond is already made at the path's start, and its forming may have a barrier. Its own record lists a doubt.", "r²SCAN+rVV10": 1.51, "CCSD(T) on a cluster": 1.64, "HSE06-D3(BJ)": 1.54, "rev-vdW-DF2": 1.39, "RPBE": 1.59, "ωB97M-V": 1.54}, {"member": "AlCl₃", "note": "F* + AlCl₃ → Cl* + AlFCl₂. Al goes to a terminal F of the same Si atom. In r²SCAN+rVV10 this path's own products lie 0.5 eV above the saddle. No path was converged up to one of its minima, so a higher saddle may lie there. Only a part of the step has a saddle."}, {"member": "BCl₃", "note": "F* + BCl₃ → Cl* + BFCl₂. B goes to a terminal F of the same Si atom. Its own record lists a doubt.", "r²SCAN+rVV10": 1.57, "CCSD(T) on a cluster": 1.71, "HSE06-D3(BJ)": 1.58, "rev-vdW-DF2": 1.51, "RPBE": 2.0, "ωB97M-V": 1.55}, {"member": "GeCl₄", "note": "F* + GeCl₄ → Cl* + GeFCl₃. Ge goes to a terminal F of the same Si atom. Its own record lists a doubt.", "r²SCAN+rVV10": 2.5, "CCSD(T) on a cluster": 2.79, "HSE06-D3(BJ)": 2.58, "rev-vdW-DF2": 2.4, "RPBE": 2.92, "ωB97M-V": 2.58}, {"member": "HCl", "note": "F* + HCl → Cl* + HF. H goes to a terminal F of the same Si atom. Its own record lists a doubt.", "r²SCAN+rVV10": 2.13, "CCSD(T) on a cluster": 2.41, "HSE06-D3(BJ)": 2.18, "rev-vdW-DF2": 2.0, "RPBE": 2.17, "ωB97M-V": 2.23}, {"member": "SOCl₂", "note": "F* + SOCl₂ → Cl* + SOFCl. S goes to a terminal F of the same Si atom. In r²SCAN+rVV10 another proposed path, which wasn't followed, has a saddle 1.3 eV lower. Its own record lists a doubt.", "r²SCAN+rVV10": 2.77, "CCSD(T) on a cluster": 3.08, "HSE06-D3(BJ)": 2.87, "rev-vdW-DF2": 2.61, "RPBE": 3.03, "ωB97M-V": 2.86}, {"member": "SiCl(CH₃)₃", "note": "F* + SiCl(CH₃)₃ → Cl* + SiF(CH₃)₃. Si goes to a terminal F of the same Si atom. Its own record lists a doubt.", "r²SCAN+rVV10": 2.45, "CCSD(T) on a cluster": 2.55, "HSE06-D3(BJ)": 2.46, "rev-vdW-DF2": 2.37, "RPBE": 3.02, "ωB97M-V": 2.4}, {"member": "SiCl₂(CH₃)₂", "note": "F* + SiCl₂(CH₃)₂ → Cl* + SiFCl(CH₃)₂. Si goes to a terminal F of the same Si atom. Its own record lists a doubt.", "r²SCAN+rVV10": 2.21, "CCSD(T) on a cluster": 2.33, "HSE06-D3(BJ)": 2.22, "rev-vdW-DF2": 2.13, "RPBE": 2.79, "ωB97M-V": 2.17}, {"member": "SiCl₃(CH₃)", "note": "F* + SiCl₃(CH₃) → Cl* + SiFCl₂(CH₃). Si goes to a terminal F of the same Si atom. Its own record lists a doubt.", "r²SCAN+rVV10": 2.33, "CCSD(T) on a cluster": 2.47, "HSE06-D3(BJ)": 2.33, "rev-vdW-DF2": 2.25, "RPBE": 2.92, "ωB97M-V": 2.3}, {"member": "SiCl₄", "note": "F* + SiCl₄ → Cl* + SiFCl₃. Si goes to a terminal F of the same Si atom. Its own record lists a doubt.", "r²SCAN+rVV10": 2.39, "CCSD(T) on a cluster": 2.55, "HSE06-D3(BJ)": 2.39, "rev-vdW-DF2": 2.3, "RPBE": 2.94, "ωB97M-V": 2.38}, {"member": "SiHCl(CH₃)₂", "note": "F* + SiHCl(CH₃)₂ → Cl* + SiHF(CH₃)₂. Si goes to a terminal F of the same Si atom. Its own record lists a doubt.", "r²SCAN+rVV10": 2.28, "CCSD(T) on a cluster": 2.39, "HSE06-D3(BJ)": 2.33, "rev-vdW-DF2": 2.19, "RPBE": 2.61, "ωB97M-V": 2.25}], "agreement": {"margin": 0.03, "all methods but CCSD(T) on a cluster and RPBE": {"on_each_member's_sign": {"agree": 11, "disagree": 0}, "on_each_pair's_order": {"agree": 47, "disagree": 1, "too_close_to_tell": 7}}, "all methods": {"on_each_member's_sign": {"agree": 11, "disagree": 0}, "on_each_pair's_order": {"agree": 42, "disagree": 3, "too_close_to_tell": 10}}, "HSE06-D3(BJ) against r²SCAN+rVV10": {"on_each_member's_sign": {"agree": 11, "disagree": 0}, "on_each_pair's_order": {"agree": 53, "disagree": 0, "too_close_to_tell": 2}, "mean_difference": 0.0345, "mean_absolute_difference_as_percent_of_the_mean_size": 1.6, "mean_absolute_difference_in_changes_between_members_as_percent_of_their_mean_size": 7.8}, "rev-vdW-DF2 against r²SCAN+rVV10": {"on_each_member's_sign": {"agree": 11, "disagree": 0}, "on_each_pair's_order": {"agree": 52, "disagree": 0, "too_close_to_tell": 3}, "mean_difference": -0.102, "mean_absolute_difference_as_percent_of_the_mean_size": 4.7, "mean_absolute_difference_in_changes_between_members_as_percent_of_their_mean_size": 7.0}, "ωB97M-V against r²SCAN+rVV10": {"on_each_member's_sign": {"agree": 11, "disagree": 0}, "on_each_pair's_order": {"agree": 49, "disagree": 1, "too_close_to_tell": 5}, "mean_difference": 0.0127, "mean_absolute_difference_as_percent_of_the_mean_size": 2.1, "mean_absolute_difference_in_changes_between_members_as_percent_of_their_mean_size": 13.2}, "CCSD(T) on a cluster against r²SCAN+rVV10": {"on_each_member's_sign": {"agree": 11, "disagree": 0}, "on_each_pair's_order": {"agree": 50, "disagree": 1, "too_close_to_tell": 4}, "mean_difference": 0.173, "mean_absolute_difference_as_percent_of_the_mean_size": 8.0, "mean_absolute_difference_in_changes_between_members_as_percent_of_their_mean_size": 17.5}, "RPBE against r²SCAN+rVV10": {"on_each_member's_sign": {"agree": 11, "disagree": 0}, "on_each_pair's_order": {"agree": 47, "disagree": 2, "too_close_to_tell": 6}, "mean_difference": 0.354, "mean_absolute_difference_as_percent_of_the_mean_size": 16.4, "mean_absolute_difference_in_changes_between_members_as_percent_of_their_mean_size": 52.8}}}, {"quantity": "the largest rise on the whole way from the reactants to the products, any desorption included, in eV", "methods_and_checks": ["A model of a step in thermal atomic layer etching. Materials and reagents are varied systematically, so this pair needn't be a known or workable etch. A star marks what is bound to the surface. Each gas is the one written molecule, though some would condense or form dimers, as those of Al and Ga do strongly. Plane-wave PAW DFT on slabs in the DFT code, with no zero-point terms. A learned potential proposed the structures, r²SCAN+rVV10 converged them, and any other method is a single point on those. This sort missed our check against the temperatures at which chlorosilanes begin to exchange Cl for F on fluoride powders, which tests only an order. Over 14 cases, the path's highest point over the free reagent in r²SCAN+rVV10 put 16 of 22 like pairs (73%) in the measured order, where the mark was 75% and chance gives 50%. No other reagent or sort of surface was tested. Si(CH₃)₄, which doesn't react, lay above SiCl₄ on 5 of the 5 fluorides that have both values, where the mark was 5 of 6. No single step's measured barrier was found. RPBE has no dispersion term, so can put a state that dispersion binds, as it does a large adsorbed molecule, far too high. The methods' agreement is therefore also counted without it. A value “on a cluster” is a hybrid's on the slab, corrected to the named method on a cluster that is cut from it, and so isn't independent of that hybrid's. A search with twice the effort and another seed led DFT to a highest saddle or a product over 0.1 eV lower in 8 of 28 repeated cases (by up to 1.19 eV), and to another sort of outcome in 3. On bare oxides alone, it found a lower one in 4 of 7. "], "members": [{"member": "AlCl(CH₃)₂", "note": "F* + AlCl(CH₃)₂ → Cl* + AlF(CH₃)₂. Al goes to a terminal F of the same Si atom. The Al–F bond is already made at the path's start, and its forming may have a barrier. Its own record lists a doubt.", "r²SCAN+rVV10": 1.55, "CCSD(T) on a cluster": 1.67, "HSE06-D3(BJ)": 1.59, "rev-vdW-DF2": 1.42, "RPBE": 1.66, "ωB97M-V": 1.57}, {"member": "AlCl₂(CH₃)", "note": "F* + AlCl₂(CH₃) → Cl* + AlFCl(CH₃). Al goes to a terminal F of the same Si atom. The Al–F bond is already made at the path's start, and its forming may have a barrier. Its own record lists a doubt.", "r²SCAN+rVV10": 1.51, "CCSD(T) on a cluster": 1.64, "HSE06-D3(BJ)": 1.54, "rev-vdW-DF2": 1.39, "RPBE": 1.59, "ωB97M-V": 1.54}, {"member": "AlCl₃", "note": "F* + AlCl₃ → Cl* + AlFCl₂. Al goes to a terminal F of the same Si atom. In r²SCAN+rVV10 this path's own products lie 0.5 eV above the saddle. No path was converged up to one of its minima, so a higher saddle may lie there. Only a part of the step has a saddle, so this path may rise further. Its own record lists a doubt.", "r²SCAN+rVV10": 1.47, "CCSD(T) on a cluster": 1.42, "HSE06-D3(BJ)": 1.46, "ωB97M-V": 1.44}, {"member": "BCl₃", "note": "F* + BCl₃ → Cl* + BFCl₂. B goes to a terminal F of the same Si atom. Its own record lists a doubt.", "r²SCAN+rVV10": 1.57, "CCSD(T) on a cluster": 1.71, "HSE06-D3(BJ)": 1.58, "rev-vdW-DF2": 1.51, "RPBE": 2.22, "ωB97M-V": 1.55}, {"member": "GeCl₄", "note": "F* + GeCl₄ → Cl* + GeFCl₃. Ge goes to a terminal F of the same Si atom. Its own record lists a doubt.", "r²SCAN+rVV10": 2.5, "CCSD(T) on a cluster": 2.79, "HSE06-D3(BJ)": 2.58, "rev-vdW-DF2": 2.4, "RPBE": 3.15, "ωB97M-V": 2.58}, {"member": "HCl", "note": "F* + HCl → Cl* + HF. H goes to a terminal F of the same Si atom. Its own record lists a doubt.", "r²SCAN+rVV10": 2.13, "CCSD(T) on a cluster": 2.41, "HSE06-D3(BJ)": 2.18, "rev-vdW-DF2": 2.0, "RPBE": 2.26, "ωB97M-V": 2.23}, {"member": "SOCl₂", "note": "F* + SOCl₂ → Cl* + SOFCl. S goes to a terminal F of the same Si atom. In r²SCAN+rVV10 another proposed path, which wasn't followed, has a saddle 1.3 eV lower. Its own record lists a doubt.", "r²SCAN+rVV10": 2.77, "CCSD(T) on a cluster": 3.08, "HSE06-D3(BJ)": 2.87, "rev-vdW-DF2": 2.61, "RPBE": 3.26, "ωB97M-V": 2.86}, {"member": "SiCl(CH₃)₃", "note": "F* + SiCl(CH₃)₃ → Cl* + SiF(CH₃)₃. Si goes to a terminal F of the same Si atom. Its own record lists a doubt.", "r²SCAN+rVV10": 2.45, "CCSD(T) on a cluster": 2.55, "HSE06-D3(BJ)": 2.46, "rev-vdW-DF2": 2.37, "RPBE": 3.25, "ωB97M-V": 2.4}, {"member": "SiCl₂(CH₃)₂", "note": "F* + SiCl₂(CH₃)₂ → Cl* + SiFCl(CH₃)₂. Si goes to a terminal F of the same Si atom. Its own record lists a doubt.", "r²SCAN+rVV10": 2.21, "CCSD(T) on a cluster": 2.33, "HSE06-D3(BJ)": 2.22, "rev-vdW-DF2": 2.13, "RPBE": 3.03, "ωB97M-V": 2.17}, {"member": "SiCl₃(CH₃)", "note": "F* + SiCl₃(CH₃) → Cl* + SiFCl₂(CH₃). Si goes to a terminal F of the same Si atom. Its own record lists a doubt.", "r²SCAN+rVV10": 2.33, "CCSD(T) on a cluster": 2.47, "HSE06-D3(BJ)": 2.33, "rev-vdW-DF2": 2.25, "RPBE": 3.14, "ωB97M-V": 2.3}, {"member": "SiCl₄", "note": "F* + SiCl₄ → Cl* + SiFCl₃. Si goes to a terminal F of the same Si atom. Its own record lists a doubt.", "r²SCAN+rVV10": 2.39, "CCSD(T) on a cluster": 2.55, "HSE06-D3(BJ)": 2.39, "rev-vdW-DF2": 2.3, "RPBE": 3.18, "ωB97M-V": 2.38}, {"member": "SiHCl(CH₃)₂", "note": "F* + SiHCl(CH₃)₂ → Cl* + SiHF(CH₃)₂. Si goes to a terminal F of the same Si atom. Its own record lists a doubt.", "r²SCAN+rVV10": 2.28, "CCSD(T) on a cluster": 2.39, "HSE06-D3(BJ)": 2.33, "rev-vdW-DF2": 2.19, "RPBE": 2.93, "ωB97M-V": 2.25}]}, {"quantity": "the saddle's energy from the gas, in eV", "methods_and_checks": ["A model of a step in thermal atomic layer etching. Materials and reagents are varied systematically, so this pair needn't be a known or workable etch. A star marks what is bound to the surface. Each gas is the one written molecule, though some would condense or form dimers, as those of Al and Ga do strongly. Plane-wave PAW DFT on slabs in the DFT code, with no zero-point terms. A learned potential proposed the structures, r²SCAN+rVV10 converged them, and any other method is a single point on those. This sort missed our check against the temperatures at which chlorosilanes begin to exchange Cl for F on fluoride powders, which tests only an order. Over 14 cases, the path's highest point over the free reagent in r²SCAN+rVV10 put 16 of 22 like pairs (73%) in the measured order, where the mark was 75% and chance gives 50%. No other reagent or sort of surface was tested. Si(CH₃)₄, which doesn't react, lay above SiCl₄ on 5 of the 5 fluorides that have both values, where the mark was 5 of 6. No single step's measured barrier was found. RPBE has no dispersion term, so can put a state that dispersion binds, as it does a large adsorbed molecule, far too high. The methods' agreement is therefore also counted without it. A value “on a cluster” is a hybrid's on the slab, corrected to the named method on a cluster that is cut from it, and so isn't independent of that hybrid's. A search with twice the effort and another seed led DFT to a highest saddle or a product over 0.1 eV lower in 8 of 28 repeated cases (by up to 1.19 eV), and to another sort of outcome in 3. On bare oxides alone, it found a lower one in 4 of 7. "], "members": [{"member": "AlCl(CH₃)₂", "note": "F* + AlCl(CH₃)₂ → Cl* + AlF(CH₃)₂. Al goes to a terminal F of the same Si atom. The Al–F bond is already made at the path's start, and its forming may have a barrier. Its own record lists a doubt.", "r²SCAN+rVV10": 0.64, "CCSD(T) on a cluster": 0.76, "HSE06-D3(BJ)": 0.62, "rev-vdW-DF2": 0.67, "RPBE": 1.66, "ωB97M-V": 0.65}, {"member": "AlCl₂(CH₃)", "note": "F* + AlCl₂(CH₃) → Cl* + AlFCl(CH₃). Al goes to a terminal F of the same Si atom. The Al–F bond is already made at the path's start, and its forming may have a barrier. Its own record lists a doubt.", "r²SCAN+rVV10": 0.57, "CCSD(T) on a cluster": 0.7, "HSE06-D3(BJ)": 0.55, "rev-vdW-DF2": 0.62, "RPBE": 1.6, "ωB97M-V": 0.58}, {"member": "AlCl₃", "note": "F* + AlCl₃ → Cl* + AlFCl₂. Al goes to a terminal F of the same Si atom. In r²SCAN+rVV10 this path's own products lie 0.5 eV above the saddle. No path was converged up to one of its minima, so a higher saddle may lie there. Only a part of the step has a saddle."}, {"member": "BCl₃", "note": "F* + BCl₃ → Cl* + BFCl₂. B goes to a terminal F of the same Si atom. Its own record lists a doubt.", "r²SCAN+rVV10": 1.19, "CCSD(T) on a cluster": 1.31, "HSE06-D3(BJ)": 1.16, "RPBE": 2.22, "ωB97M-V": 1.14}, {"member": "GeCl₄", "note": "F* + GeCl₄ → Cl* + GeFCl₃. Ge goes to a terminal F of the same Si atom. Its own record lists a doubt.", "r²SCAN+rVV10": 2.09, "CCSD(T) on a cluster": 2.37, "HSE06-D3(BJ)": 2.1, "rev-vdW-DF2": 2.06, "RPBE": 3.15, "ωB97M-V": 2.14}, {"member": "HCl", "note": "F* + HCl → Cl* + HF. H goes to a terminal F of the same Si atom. Its own record lists a doubt.", "r²SCAN+rVV10": 1.86, "CCSD(T) on a cluster": 2.15, "HSE06-D3(BJ)": 1.9, "rev-vdW-DF2": 1.78, "RPBE": 2.26, "ωB97M-V": 1.98}, {"member": "SOCl₂", "note": "F* + SOCl₂ → Cl* + SOFCl. S goes to a terminal F of the same Si atom. In r²SCAN+rVV10 another proposed path, which wasn't followed, has a saddle 1.3 eV lower. Its own record lists a doubt.", "r²SCAN+rVV10": 2.29, "CCSD(T) on a cluster": 2.57, "HSE06-D3(BJ)": 2.37, "rev-vdW-DF2": 2.23, "RPBE": 3.26, "ωB97M-V": 2.35}, {"member": "SiCl(CH₃)₃", "note": "F* + SiCl(CH₃)₃ → Cl* + SiF(CH₃)₃. Si goes to a terminal F of the same Si atom. Its own record lists a doubt.", "r²SCAN+rVV10": 1.99, "CCSD(T) on a cluster": 2.06, "HSE06-D3(BJ)": 1.94, "rev-vdW-DF2": 1.98, "RPBE": 3.25, "ωB97M-V": 1.91}, {"member": "SiCl₂(CH₃)₂", "note": "F* + SiCl₂(CH₃)₂ → Cl* + SiFCl(CH₃)₂. Si goes to a terminal F of the same Si atom. Its own record lists a doubt.", "r²SCAN+rVV10": 1.79, "CCSD(T) on a cluster": 1.88, "HSE06-D3(BJ)": 1.73, "rev-vdW-DF2": 1.77, "RPBE": 3.03, "ωB97M-V": 1.72}, {"member": "SiCl₃(CH₃)", "note": "F* + SiCl₃(CH₃) → Cl* + SiFCl₂(CH₃). Si goes to a terminal F of the same Si atom. Its own record lists a doubt.", "r²SCAN+rVV10": 1.91, "CCSD(T) on a cluster": 2.02, "HSE06-D3(BJ)": 1.84, "rev-vdW-DF2": 1.9, "RPBE": 3.14, "ωB97M-V": 1.85}, {"member": "SiCl₄", "note": "F* + SiCl₄ → Cl* + SiFCl₃. Si goes to a terminal F of the same Si atom. Its own record lists a doubt.", "r²SCAN+rVV10": 2.01, "CCSD(T) on a cluster": 2.15, "HSE06-D3(BJ)": 1.93, "rev-vdW-DF2": 1.98, "RPBE": 3.18, "ωB97M-V": 1.97}, {"member": "SiHCl(CH₃)₂", "note": "F* + SiHCl(CH₃)₂ → Cl* + SiHF(CH₃)₂. Si goes to a terminal F of the same Si atom. Its own record lists a doubt.", "r²SCAN+rVV10": 1.76, "CCSD(T) on a cluster": 1.82, "HSE06-D3(BJ)": 1.74, "rev-vdW-DF2": 1.75, "RPBE": 2.93, "ωB97M-V": 1.68}]}, {"quantity": "the adsorption energy, in eV", "methods_and_checks": ["A model of a step in thermal atomic layer etching. Materials and reagents are varied systematically, so this pair needn't be a known or workable etch. A star marks what is bound to the surface. Each gas is the one written molecule, though some would condense or form dimers, as those of Al and Ga do strongly. Plane-wave PAW DFT on slabs in the DFT code, with no zero-point terms. A learned potential proposed the structures, r²SCAN+rVV10 converged them, and any other method is a single point on those. This sort missed our check against the temperatures at which chlorosilanes begin to exchange Cl for F on fluoride powders, which tests only an order. Over 14 cases, the path's highest point over the free reagent in r²SCAN+rVV10 put 16 of 22 like pairs (73%) in the measured order, where the mark was 75% and chance gives 50%. No other reagent or sort of surface was tested. Si(CH₃)₄, which doesn't react, lay above SiCl₄ on 5 of the 5 fluorides that have both values, where the mark was 5 of 6. No single step's measured barrier was found. RPBE has no dispersion term, so can put a state that dispersion binds, as it does a large adsorbed molecule, far too high. The methods' agreement is therefore also counted without it. A value “on a cluster” is a hybrid's on the slab, corrected to the named method on a cluster that is cut from it, and so isn't independent of that hybrid's. A search with twice the effort and another seed led DFT to a highest saddle or a product over 0.1 eV lower in 8 of 28 repeated cases (by up to 1.19 eV), and to another sort of outcome in 3. On bare oxides alone, it found a lower one in 4 of 7. "], "members": [{"member": "AlCl(CH₃)₂", "note": "F* + AlCl(CH₃)₂ → Cl* + AlF(CH₃)₂. The gas is bound as an adduct, by its Al to the surface's F. Its own record lists a doubt.", "r²SCAN+rVV10": -0.9, "CCSD(T) on a cluster": -0.91, "HSE06-D3(BJ)": -0.97, "rev-vdW-DF2": -0.75, "RPBE": 0.07, "ωB97M-V": -0.92}, {"member": "AlCl₂(CH₃)", "note": "F* + AlCl₂(CH₃) → Cl* + AlFCl(CH₃). The gas is bound as an adduct, by its Al to the surface's F. Its own record lists a doubt.", "r²SCAN+rVV10": -0.94, "CCSD(T) on a cluster": -0.94, "HSE06-D3(BJ)": -0.99, "rev-vdW-DF2": -0.76, "RPBE": 0.01, "ωB97M-V": -0.95}, {"member": "AlCl₃", "note": "F* + AlCl₃ → Cl* + AlFCl₂. The gas is bound as an adduct, by its Al to the surface's F. Its own record lists a doubt.", "r²SCAN+rVV10": -1.05, "CCSD(T) on a cluster": -1.04, "HSE06-D3(BJ)": -1.13, "rev-vdW-DF2": -0.86, "RPBE": -0.07, "ωB97M-V": -1.06}, {"member": "BCl₃", "note": "F* + BCl₃ → Cl* + BFCl₂. Its own record lists a doubt.", "r²SCAN+rVV10": -0.39, "CCSD(T) on a cluster": -0.4, "HSE06-D3(BJ)": -0.42, "rev-vdW-DF2": -0.31, "RPBE": 0.21, "ωB97M-V": -0.41}, {"member": "GeCl₄", "note": "F* + GeCl₄ → Cl* + GeFCl₃. Its own record lists a doubt.", "r²SCAN+rVV10": -0.41, "CCSD(T) on a cluster": -0.42, "HSE06-D3(BJ)": -0.48, "rev-vdW-DF2": -0.33, "RPBE": 0.23, "ωB97M-V": -0.44}, {"member": "HCl", "note": "F* + HCl → Cl* + HF. Its own record lists a doubt.", "r²SCAN+rVV10": -0.26, "CCSD(T) on a cluster": -0.26, "HSE06-D3(BJ)": -0.28, "rev-vdW-DF2": -0.22, "RPBE": 0.09, "ωB97M-V": -0.25}, {"member": "SOCl₂", "note": "F* + SOCl₂ → Cl* + SOFCl. Its own record lists a doubt.", "r²SCAN+rVV10": -0.48, "CCSD(T) on a cluster": -0.51, "HSE06-D3(BJ)": -0.51, "rev-vdW-DF2": -0.38, "RPBE": 0.23, "ωB97M-V": -0.51}, {"member": "SiCl(CH₃)₃", "note": "F* + SiCl(CH₃)₃ → Cl* + SiF(CH₃)₃. Its own record lists a doubt.", "r²SCAN+rVV10": -0.46, "CCSD(T) on a cluster": -0.49, "HSE06-D3(BJ)": -0.52, "rev-vdW-DF2": -0.39, "RPBE": 0.23, "ωB97M-V": -0.49}, {"member": "SiCl₂(CH₃)₂", "note": "F* + SiCl₂(CH₃)₂ → Cl* + SiFCl(CH₃)₂. Its own record lists a doubt.", "r²SCAN+rVV10": -0.42, "CCSD(T) on a cluster": -0.45, "HSE06-D3(BJ)": -0.49, "rev-vdW-DF2": -0.35, "RPBE": 0.24, "ωB97M-V": -0.46}, {"member": "SiCl₃(CH₃)", "note": "F* + SiCl₃(CH₃) → Cl* + SiFCl₂(CH₃). Its own record lists a doubt.", "r²SCAN+rVV10": -0.42, "CCSD(T) on a cluster": -0.44, "HSE06-D3(BJ)": -0.49, "rev-vdW-DF2": -0.35, "RPBE": 0.23, "ωB97M-V": -0.45}, {"member": "SiCl₄", "note": "F* + SiCl₄ → Cl* + SiFCl₃. Its own record lists a doubt.", "r²SCAN+rVV10": -0.39, "CCSD(T) on a cluster": -0.4, "HSE06-D3(BJ)": -0.46, "rev-vdW-DF2": -0.32, "RPBE": 0.24, "ωB97M-V": -0.42}, {"member": "SiHCl(CH₃)₂", "note": "F* + SiHCl(CH₃)₂ → Cl* + SiHF(CH₃)₂. Its own record lists a doubt.", "r²SCAN+rVV10": -0.53, "CCSD(T) on a cluster": -0.57, "HSE06-D3(BJ)": -0.6, "rev-vdW-DF2": -0.44, "RPBE": 0.32, "ωB97M-V": -0.57}], "agreement": {"margin": 0.03, "all methods but CCSD(T) on a cluster and RPBE": {"on_each_member's_sign": {"agree": 12, "disagree": 0}, "on_each_pair's_order": {"agree": 49, "disagree": 0, "too_close_to_tell": 17}}, "all methods": {"on_each_member's_sign": {"agree": 1, "disagree": 10, "too_close_to_tell": 1}, "on_each_pair's_order": {"agree": 28, "disagree": 15, "too_close_to_tell": 23}}, "HSE06-D3(BJ) against r²SCAN+rVV10": {"on_each_member's_sign": {"agree": 12, "disagree": 0}, "on_each_pair's_order": {"agree": 49, "disagree": 0, "too_close_to_tell": 17}, "mean_difference": -0.0575, "mean_absolute_difference_as_percent_of_the_mean_size": 10.4, "mean_absolute_difference_in_changes_between_members_as_percent_of_their_mean_size": 7.9}, "rev-vdW-DF2 against r²SCAN+rVV10": {"on_each_member's_sign": {"agree": 12, "disagree": 0}, "on_each_pair's_order": {"agree": 52, "disagree": 0, "too_close_to_tell": 14}, "mean_difference": 0.0992, "mean_absolute_difference_as_percent_of_the_mean_size": 17.9, "mean_absolute_difference_in_changes_between_members_as_percent_of_their_mean_size": 18.9}, "ωB97M-V against r²SCAN+rVV10": {"on_each_member's_sign": {"agree": 12, "disagree": 0}, "on_each_pair's_order": {"agree": 53, "disagree": 0, "too_close_to_tell": 13}, "mean_difference": -0.0233, "mean_absolute_difference_as_percent_of_the_mean_size": 4.5, "mean_absolute_difference_in_changes_between_members_as_percent_of_their_mean_size": 5.8}, "CCSD(T) on a cluster against r²SCAN+rVV10": {"on_each_member's_sign": {"agree": 12, "disagree": 0}, "on_each_pair's_order": {"agree": 54, "disagree": 0, "too_close_to_tell": 12}, "mean_difference": -0.015, "mean_absolute_difference_as_percent_of_the_mean_size": 3.0, "mean_absolute_difference_in_changes_between_members_as_percent_of_their_mean_size": 6.4}, "RPBE against r²SCAN+rVV10": {"on_each_member's_sign": {"agree": 1, "disagree": 10, "too_close_to_tell": 1}, "on_each_pair's_order": {"agree": 29, "disagree": 15, "too_close_to_tell": 22}, "mean_difference": 0.723, "mean_absolute_difference_as_percent_of_the_mean_size": 130.5, "mean_absolute_difference_in_changes_between_members_as_percent_of_their_mean_size": 76.3}}}, {"quantity": "the reaction energy, in eV", "methods_and_checks": ["A model of a step in thermal atomic layer etching. Materials and reagents are varied systematically, so this pair needn't be a known or workable etch. A star marks what is bound to the surface. Each gas is the one written molecule, though some would condense or form dimers, as those of Al and Ga do strongly. Plane-wave PAW DFT on slabs in the DFT code, with no zero-point terms. A learned potential proposed the structures, r²SCAN+rVV10 converged them, and any other method is a single point on those. This sort missed our check against the temperatures at which chlorosilanes begin to exchange Cl for F on fluoride powders, which tests only an order. Over 14 cases, the path's highest point over the free reagent in r²SCAN+rVV10 put 16 of 22 like pairs (73%) in the measured order, where the mark was 75% and chance gives 50%. No other reagent or sort of surface was tested. Si(CH₃)₄, which doesn't react, lay above SiCl₄ on 5 of the 5 fluorides that have both values, where the mark was 5 of 6. No single step's measured barrier was found. RPBE has no dispersion term, so can put a state that dispersion binds, as it does a large adsorbed molecule, far too high. The methods' agreement is therefore also counted without it. A value “on a cluster” is a hybrid's on the slab, corrected to the named method on a cluster that is cut from it, and so isn't independent of that hybrid's. A search with twice the effort and another seed led DFT to a highest saddle or a product over 0.1 eV lower in 8 of 28 repeated cases (by up to 1.19 eV), and to another sort of outcome in 3. On bare oxides alone, it found a lower one in 4 of 7. "], "members": [{"member": "AlCl(CH₃)₂", "note": "F* + AlCl(CH₃)₂ → Cl* + AlF(CH₃)₂. Its own record lists a doubt.", "r²SCAN+rVV10": 0.44, "CCSD(T) on a cluster": 0.4, "HSE06-D3(BJ)": 0.34, "rev-vdW-DF2": 0.34, "RPBE": 0.49, "ωB97M-V": 0.39}, {"member": "AlCl₂(CH₃)", "note": "F* + AlCl₂(CH₃) → Cl* + AlFCl(CH₃). Its own record lists a doubt.", "r²SCAN+rVV10": 0.42, "CCSD(T) on a cluster": 0.38, "HSE06-D3(BJ)": 0.31, "rev-vdW-DF2": 0.33, "RPBE": 0.47, "ωB97M-V": 0.37}, {"member": "AlCl₃", "note": "F* + AlCl₃ → Cl* + AlFCl₂. Its own record lists a doubt.", "r²SCAN+rVV10": 0.42, "CCSD(T) on a cluster": 0.38, "HSE06-D3(BJ)": 0.32, "rev-vdW-DF2": 0.34, "RPBE": 0.48, "ωB97M-V": 0.38}, {"member": "BCl₃", "note": "F* + BCl₃ → Cl* + BFCl₂. Its own record lists a doubt.", "r²SCAN+rVV10": 0.05, "CCSD(T) on a cluster": 0.05, "HSE06-D3(BJ)": -0.06, "rev-vdW-DF2": 0.03, "RPBE": 0.16, "ωB97M-V": -0.01}, {"member": "GeCl₄", "note": "F* + GeCl₄ → Cl* + GeFCl₃. Its own record lists a doubt.", "r²SCAN+rVV10": 0.73, "CCSD(T) on a cluster": 0.74, "HSE06-D3(BJ)": 0.66, "rev-vdW-DF2": 0.7, "RPBE": 0.79, "ωB97M-V": 0.7}, {"member": "HCl", "note": "F* + HCl → Cl* + HF. Its own record lists a doubt.", "r²SCAN+rVV10": 0.66, "CCSD(T) on a cluster": 0.64, "HSE06-D3(BJ)": 0.48, "rev-vdW-DF2": 0.58, "RPBE": 0.7, "ωB97M-V": 0.6}, {"member": "SOCl₂", "note": "F* + SOCl₂ → Cl* + SOFCl. Its own record lists a doubt.", "r²SCAN+rVV10": 0.61, "CCSD(T) on a cluster": 0.58, "HSE06-D3(BJ)": 0.46, "rev-vdW-DF2": 0.6, "RPBE": 0.71, "ωB97M-V": 0.45}, {"member": "SiCl(CH₃)₃", "note": "F* + SiCl(CH₃)₃ → Cl* + SiF(CH₃)₃. Its own record lists a doubt.", "r²SCAN+rVV10": 0.26, "CCSD(T) on a cluster": 0.24, "HSE06-D3(BJ)": 0.18, "rev-vdW-DF2": 0.23, "RPBE": 0.35, "ωB97M-V": 0.22}, {"member": "SiCl₂(CH₃)₂", "note": "F* + SiCl₂(CH₃)₂ → Cl* + SiFCl(CH₃)₂. Its own record lists a doubt.", "r²SCAN+rVV10": 0.19, "CCSD(T) on a cluster": 0.17, "HSE06-D3(BJ)": 0.11, "rev-vdW-DF2": 0.16, "RPBE": 0.29, "ωB97M-V": 0.15}, {"member": "SiCl₃(CH₃)", "note": "F* + SiCl₃(CH₃) → Cl* + SiFCl₂(CH₃). Its own record lists a doubt.", "r²SCAN+rVV10": 0.14, "CCSD(T) on a cluster": 0.11, "HSE06-D3(BJ)": 0.06, "rev-vdW-DF2": 0.12, "RPBE": 0.25, "ωB97M-V": 0.1}, {"member": "SiCl₄", "note": "F* + SiCl₄ → Cl* + SiFCl₃. Its own record lists a doubt.", "r²SCAN+rVV10": 0.12, "CCSD(T) on a cluster": 0.09, "HSE06-D3(BJ)": 0.05, "rev-vdW-DF2": 0.11, "RPBE": 0.24, "ωB97M-V": 0.08}, {"member": "SiHCl(CH₃)₂", "note": "F* + SiHCl(CH₃)₂ → Cl* + SiHF(CH₃)₂. Its own record lists a doubt.", "r²SCAN+rVV10": 0.26, "CCSD(T) on a cluster": 0.24, "HSE06-D3(BJ)": 0.18, "rev-vdW-DF2": 0.23, "RPBE": 0.37, "ωB97M-V": 0.22}], "agreement": {"margin": 0.03, "all methods but CCSD(T) on a cluster and RPBE": {"on_each_member's_sign": {"agree": 11, "disagree": 1}, "on_each_pair's_order": {"agree": 60, "disagree": 0, "too_close_to_tell": 6}}, "all methods": {"on_each_member's_sign": {"agree": 11, "disagree": 1}, "on_each_pair's_order": {"agree": 60, "disagree": 0, "too_close_to_tell": 6}}, "HSE06-D3(BJ) against r²SCAN+rVV10": {"on_each_member's_sign": {"agree": 11, "disagree": 1}, "on_each_pair's_order": {"agree": 60, "disagree": 0, "too_close_to_tell": 6}, "mean_difference": -0.101, "mean_absolute_difference_as_percent_of_the_mean_size": 28.1, "mean_absolute_difference_in_changes_between_members_as_percent_of_their_mean_size": 13.5}, "rev-vdW-DF2 against r²SCAN+rVV10": {"on_each_member's_sign": {"agree": 11, "disagree": 0, "too_close_to_tell": 1}, "on_each_pair's_order": {"agree": 60, "disagree": 0, "too_close_to_tell": 6}, "mean_difference": -0.0442, "mean_absolute_difference_as_percent_of_the_mean_size": 12.3, "mean_absolute_difference_in_changes_between_members_as_percent_of_their_mean_size": 13.9}, "ωB97M-V against r²SCAN+rVV10": {"on_each_member's_sign": {"agree": 11, "disagree": 0, "too_close_to_tell": 1}, "on_each_pair's_order": {"agree": 61, "disagree": 0, "too_close_to_tell": 5}, "mean_difference": -0.0542, "mean_absolute_difference_as_percent_of_the_mean_size": 15.1, "mean_absolute_difference_in_changes_between_members_as_percent_of_their_mean_size": 10.4}, "CCSD(T) on a cluster against r²SCAN+rVV10": {"on_each_member's_sign": {"agree": 12, "disagree": 0}, "on_each_pair's_order": {"agree": 61, "disagree": 0, "too_close_to_tell": 5}, "mean_difference": -0.0233, "mean_absolute_difference_as_percent_of_the_mean_size": 7.0, "mean_absolute_difference_in_changes_between_members_as_percent_of_their_mean_size": 6.5}, "RPBE against r²SCAN+rVV10": {"on_each_member's_sign": {"agree": 12, "disagree": 0}, "on_each_pair's_order": {"agree": 60, "disagree": 0, "too_close_to_tell": 6}, "mean_difference": 0.0833, "mean_absolute_difference_as_percent_of_the_mean_size": 23.3, "mean_absolute_difference_in_changes_between_members_as_percent_of_their_mean_size": 12.7}}}]}